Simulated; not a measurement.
{"formula": "Zr5GaSn3", "space_group": "P6_3/mcm", "property": "barrier to an atom's migration", "of": {"atom": "Zr", "mechanism": "vacancy", "path": "the easiest"}, "method": {"name": "r²SCAN in a supercell, on paths from nudged elastic bands in the learned potential PET-MAD", "program": "The DFT code, with UPET 0.3.1 and ASE 3.30 for the paths", "known_error": ""}, "notes": ["The barrier is the least energy, above the lowest form of one isolated vacancy, at which the hops that were found join into an endless path. The energy to make the vacancy, its binding to other defects, and zero-point motion are left out.", "The supercell has 54 atoms and repeats every 10.5 Å, with the crystal's lattice held. The vacancy is neutral, since the crystal is a metal.", "The potential's own figures and the size corrections come from structures that the learned potential PET-MAD relaxed and DFT didn't. The potential was trained on r²SCAN.", "Only hops between Zr's own sites were tried, though in an alloy a path through another element's may be lower.", "Each energy has its own size correction, for the strain between the defect and its periodic copies, which the potential finds in a cell of 324 atoms.", "An element's sites are numbered in the order in which the structure lists them.", "The search follows a limited number of forms and hops, and can miss a lower path.", "Fixed settings of the search for hops, unless a run says otherwise: BFGS relaxes the defect's forms to 0.015 eV/Å or for 150 steps, whichever comes first. Each hop is first relaxed halfway along, in up to 5 of the roomiest ways past the atoms in between. Only hops that may bear on a barrier, and a few more, get a band, by one of those ways. Another way gets one only if its middle lies below that band's top, so a lower way can be missed. A band starts with 5 to 9 images between its ends, and has springs of 1 eV/Å² and the improved tangent. FIRE moves it to 0.3 eV/Å or for 25 steps, and then, with its top image climbing and looser limits for the others, to 0.04 eV/Å or for 80 steps. A band that passes a resting place is split there. A top image that hasn't settled is then moved on its own, by BFGS. A hop is given up if its ends relax to other places, if over 0.12 eV/Å is left on its top image, or if an atom jumps over 2.2 Å between images. In a larger cell BFGS relaxes each form and saddle to 0.01 eV/Å or for 110 steps, with a saddle kept from moving along its unstable mode, or along its band if none is found. It counts as lost there if its fastest atom's distance to one of its 4 nearest neighbours changes by over 0.3 Å. Any band still running 120 minutes into the search is stopped, and so is any relaxation at 180 minutes.", "Fixed settings of the denser bands in PET-MAD: up to 12 hops that still have no saddle, and may decide the easiest path or the barrier that was asked for, get such bands from two starts, and keep the lower. Those have 7 to 35 images between their ends, whatever number the run has set, and springs of 5 eV/Å². FIRE moves them whole for up to 250 steps, and only then do their top images climb, by BFGS. They are given up 220 minutes into the search, and in this potential the search's other two limits on time are 180 minutes longer than usual.", "Fixed settings of DFT's correction of a hop: it takes up to 10 quasi-Newton steps, which start from the potential's force constants and move no atom over 0.2 Å. They end once the next is predicted to change the energy by under 0.02 eV, or 0.06 after the last that is allowed, and that change is added. A saddle whose first forces reach 0.15 eV/Å (rms) is also tested by a step off it, if any step is left.", "The values leave out spin–orbit coupling."], "structure": {"cell": {"a": 8.697, "c": 5.892}, "sites": [["Zr", "4d", "1/3", "2/3", 0], ["Zr", "6g", 0.2647, 0, 0.25], ["Ga", "2b", 0, 0, 0], ["Sn", "6g", 0.6111, 0, 0.25]], "relaxed_in": "r²SCAN", "starting_structure": "a measured one from the Crystallography Open Database"}, "values": {"barrier_eV": 1.78, "path_crosses_the_crystal": "along c", "hops_calculated_in_DFT": [{"between": "Zr1 and Zr1", "length_Å": 2.95, "direction": "along c", "saddle_above_the_lowest_form_eV": 1.78}], "neighbours_of_the_moving_atom": {"at_the_limiting_saddle": "3 Sn at 2.85 Å and 3 Zr at 3.30 Å", "nearest_other_atom_there": "Sn at 3.92 Å", "nearest_Sn_there_had_they_not_moved": "2.69 Å", "nearest_Sn_when_it_is_on_its_lattice_site": "6 at 3.07 Å"}, "size_correction_in_the_barrier_eV": 0.01, "by_the_learned_potential_alone": {"barrier_eV": 1.51, "energies_along_the_limiting_hop_without_size_correction_eV": [0.0, 0.4, 1.16, 1.5, 1.08, 0.35, 0.0], "limiting_hop_bows_by_Å": 0.0}}, "ground_state": {"method": "r²SCAN", "program": "dft", "energy_above_hull_meV_per_atom": 0, "magnetic_order": "none"}, "notes_on_the_results": {"notes": ["As the potential relaxes it, without DFT, the vacancy is lowest at Zr1. It is 0.18 eV higher at Zr2.", "On the potential's vacancy and saddle, r²SCAN found forces of 0.09 eV/Å (rms). Relaxing them in r²SCAN moved atoms by up to 0.06 Å. That took 1 step for the vacancy and 1 step for the saddle.", "Of 6 candidate hops, the potential has a finished band for 2. The search dropped 3 of the 6 beforehand, for lying over about 5 eV halfway or for sliding to another resting place. With no correction for the cell's size, it has the limiting hop's top at 1.50 eV. The lowest hop that this calculation left to the potential is one from Zr1 to Zr2, of 3.56 Å, with its top at 2.79 eV. Those with no finished band include one from Zr2 to Zr2, of 3.74 Å along ⟨102⟩, whose roughly relaxed middle lies at 3.99 eV.", "No barrier is given for all three directions, since the lowest path that was found between Zr's own sites needs a hop of 3.56 Å, while Ga's lie 2.73 Å from them, so that a cycle of jumps through those, which isn't tried, may be lower.", "In the supercell the potential has 1.50 eV for the saddle that limits its own easiest path, and on the same structures, with no atom moved, a second potential, PET-OMat, has 1.81 eV."]}, "run_times": {"this_property": ["The learned potential PET-MAD, relaxations and nudged elastic bands for a vacancy's hops, then single points of the smaller cell in PET-OMat (53 atoms, at least 2 paths, minima and saddles relaxed again with 323 atoms): 2.5 min on 16 vCPUs (AMD EPYC).", "The learned potential PET-MAD, finite-difference Hessian to precondition DFT's steps, 2 runs (53 atoms): 38 s each on 4 vCPUs (AMD EPYC).", "r²SCAN single point, 4 runs (53 atoms, 54 k-points): 52 to 65 s each on 16 vCPUs (AMD EPYC), summing to 3.8 min.", "Together these used 1.7 vCPU-hours."]}}